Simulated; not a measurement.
{"formula": "Ta2Te3", "space_group": "C2/m", "property": "electron–phonon coupling and superconductivity", "method": {"name": "Harmonic phonons and their coupling to the electrons by linear response in PBEsol, with spin–orbit coupling, and then the isotropic Eliashberg equations, with an assumed μ* of 0.13, the conventional value (arXiv:cond-mat/9604124), which we take at the phonons' root mean square energy", "program": "dft", "known_error": "In our tests on 11 heavy superconductors it gave 0.4 to 3.4 times the measured transition temperatures, and typically 0.8 times."}, "notes": ["The mesh of phonons stands for a supercell 11 Å wide. The electrons' smearing of 0.4 eV, with which the phonons were calculated, can hide a weak charge-density wave. For the sums over the Fermi surface, the phonons and their coupling were interpolated onto a much denser mesh.", "Our own script gets the gap at 0 K, which is Δ and not 2Δ, from the isotropic transition by Mitrović's fit, the coherence length from that gap, and the penetration depth from λ and the plasma energy, as means over directions for a crystal without defects.", "It's in PBEsol since we don't run r²SCAN's linear response with spin–orbit coupling."], "caution": "Some of these results are doubtful; see the notes after them.", "structure": {"cell": {"a": 14.673, "b": 3.518, "c": 12.294, "beta": 123.47}, "sites": [["Ta", "4i", 0.0835, 0, 0.1448], ["Ta", "4i", 0.2721, 0, 0.6117], ["Te", "4i", 0.0695, 0, 0.361], ["Te", "4i", 0.3104, 0, 0.2878], ["Te", "4i", 0.3968, 0, 0.0277]], "relaxed_in": "r²SCAN+rVV10", "starting_structure": "a measured one from the Crystallography Open Database"}, "values": {"electron_phonon_coupling_lambda": 0.43, "lambda_by_the_element_that_moves": {"Ta": 0.19, "Te": 0.24}, "three_lowest_branches_share_of_lambda_percent": 17, "most_strongly_coupled_share_of_the_zone_that_gives_half_of_lambda_percent": 37, "superconducting_temperature_K": 0.32, "superconducting_temperature_at_other_mu_star_K": {"0.10": 0.67, "0.16": 0.12}, "superconducting_temperature_anisotropic_K": 0.38, "superconducting_temperature_by_mcmillans_formula_K": 0.38, "superconducting_temperature_by_allen_and_dynes_formula_K": 0.38, "superconducting_gap_meV": 0.048, "london_penetration_depth_nm": 140, "coherence_length_nm": 780, "sommerfeld_coefficient_with_phonon_enhancement_mJ_per_K2_per_mol_of_formula_units": 6.9, "states_of_both_spins_at_fermi_level_per_eV_per_atom": 0.41, "plasma_energy_eV": 1.7, "root_mean_square_fermi_speed_1e6_m_per_s": 0.26, "coupling_weighted_logarithmic_mean_phonon_energy_meV": 11, "coupling_weighted_root_mean_square_phonon_energy_meV": 13, "lambda_times_mean_square_phonon_energy_meV2": 74, "phonon_energy_below_which_half_of_lambda_lies_meV": 10, "highest_phonon_energy_meV": 26}, "ground_state": {"method": "r²SCAN+rVV10", "program": "dft", "energy_above_hull_meV_per_atom": 0, "magnetic_order": "none"}, "notes_on_the_results": {"notes": ["The values aren't for the structure given, but for the one to which it relaxes again in PBEsol without dispersion forces or spin–orbit coupling, where its volume is 2.8% smaller.", "The anisotropic transition temperature is from equations that let the gap vary over the Fermi surface, and follow the density of states away from the Fermi level. At a quarter of that temperature, the middle 90% of the states at the Fermi level have gaps of 0.035 to 0.071 meV, a spread of 66% of their mean. With a transition under 1 K, that spread is unsure, and isn't among the values.", "With an eighth of the points on the mesh for the Fermi surface, λ comes out 2% lower, and the transition within 0.1 K. The full mesh's density of states is within 3% of the converged one. The phonons' own mesh wasn't refined. The phonons were calculated directly at none of the wavevectors that would double the primitive cell, so an instability there could be missed.", "The remaining notes are on the crystal's structure and ground state.", "Learned potentials relaxed some other structures of this formula and put them higher, and DFT didn't calculate them, so one may still be lower."]}, "run_times": {"this_property": ["PBEsol single point (10 atoms, 48 k-points): 8 s on 4 vCPUs (AMD EPYC).", "PBEsol relaxation, 2 runs (10 atoms): 15 s (144 k-points, 9 steps) and 19 s (400 k-points, 4 steps) on 16 vCPUs (AMD EPYC).", "PBEsol+SOC DFPT electron–phonon coupling with its ground state, Boltzmann resistivity and Eliashberg equations (10 atoms, 135 k-points, 5-point q-mesh, 2,560-point fine k- and q-mesh): 8.6 h on 60 vCPUs (Intel Xeon).", "Together these used 515 vCPU-hours."]}}